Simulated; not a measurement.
{"formula": "Zr2FeCu", "space_group": "P4/mmm", "property": "Bader charges", "method": {"name": "r²SCAN, with Bader's analysis of the density", "program": "our DFT code", "known_error": "In our tests on over 100 crystals, our DFT code's and VASP's mean charges of an element differed by 0.01 e in the median, and by about 0.3 e at most, in perchlorates, where our DFT code's match a calculation with all the electrons."}, "notes": ["A Bader charge is not an oxidation state: in a salt it's usually smaller, and in an alloy it also counts how the atoms share the space.", "Our own script averages the atoms' charges, and gives any maximum of the density on a bond between two like atoms of a non-metal or metalloid to those atoms.", "Electrons between the atoms, as in an electride, count as an atom's unless the density has a maximum there.", "The remaining notes are on the crystal's structure and ground state.", "r²SCAN puts the magnetic metals Cr, Fe and Co too low in energy beside many of their compounds, so one that has been made can seem unstable, most of all where that element is among its competing phases.", "r²SCAN can give a metal moments that are too large, or that the real one lacks, and can choose the wrong order."], "structure": {"cell": {"a": 3.247, "c": 6.443}, "sites": [["Zr", "2g", 0, 0, 0.2418], ["Fe", "1c", 0.5, 0.5, 0], ["Cu", "1d", 0.5, 0.5, 0.5]], "relaxed_in": "r²SCAN", "starting_structure": "a calculated one from the Alexandria database"}, "values": {"mean_charges_e": {"Zr": 1.25, "Fe": -1.26, "Cu": -1.24}, "mean_basin_volumes_Å3": {"Zr": 15.2, "Fe": 18.5, "Cu": 19.0}}, "ground_state": {"method": "r²SCAN", "program": "our DFT code", "energy_above_hull_meV_per_atom": 72, "magnetic_order": "antiferromagnetic"}, "run_times": {"this_property": ["Our DFT code, r²SCAN single point with Bader charges (8 atoms, 1,600 k-points, spin-polarised): 43 s on 16 vCPUs (AMD EPYC)."]}}